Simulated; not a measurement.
{"formula": "CaAuGa2", "space_group": "Cmcm", "property": "plasma frequency and Fermi velocity", "method": {"name": "r²SCAN", "program": "The DFT code and BoltzTraP2 26.3.1", "known_error": "In our tests on 28 metals, its plasma frequencies missed the measured ones by 13% in the median and were mostly too high, most of all in the magnets Fe and FeSn, at 1.7 and 2.6 times the measured."}, "notes": ["BoltzTraP2 interpolated the bands from 4184 irreducible k-points. The sums over the Fermi surface are at 300 K, without spin–orbit coupling. The plasma frequency is Drude's, unscreened. All electrons are taken to have one mean free path λ, which isn't calculated. Correlations that make electrons heavier are left out."], "values": {"plasma_frequency_eV": 4.97, "rms_fermi_velocity_1e5_m_per_s": 8.31, "resistivity_times_mean_free_path_1e-16_ohm_m2": 17.3, "lowest_plasma_frequency_eV": 4.62, "highest_plasma_frequency_eV": 5.33, "resistivity_times_mean_free_path_along_best_axis_1e-16_ohm_m2": 14.3, "resistivity_times_mean_free_path_along_worst_axis_1e-16_ohm_m2": 19.9}, "structure": {"cell": {"a": 4.493, "b": 10.309, "c": 6.745}, "sites": [["Ca", "4c", 0, 0.0888, 0.25], ["Au", "4c", 0, 0.7969, 0.25], ["Ga", "8f", 0, 0.375, 0.0559]], "relaxed_in": "r²SCAN", "starting_structure": "a calculated one from the Alexandria database"}, "ground_state": {"method": "r²SCAN", "program": "dft", "energy_above_hull_meV_per_atom": 8, "magnetic_order": "none"}, "notes_on_the_results": {"notes": ["The plasma frequency is 5.33 eV along a, 4.94 along c and 4.62 along b, with a root mean square of 4.97. On their own k-mesh, these sums have 0.27 states per eV and atom at the Fermi level.", "The resistivity times λ is 14.3 × 10⁻¹⁶ Ω m² along a, 18.9 along c and 19.9 along b, with a harmonic mean of 17.3."]}, "run_times": {"this_property": ["r²SCAN single point with band energies (8 atoms, 300 k-points, bands at 102 k-points): 17 s on 4 vCPUs (AMD EPYC).", "r²SCAN single point with band energies, 9 runs (8 atoms, 300 k-points): from 11 s (bands at 320 k-points) to 36 s (bands at 2,092 k-points) on 16 vCPUs (AMD EPYC), summing to 3.0 min.", "BoltzTraP2, band interpolation and Boltzmann transport, 4 runs (8 atoms, 4 bands): from 9 s (102 irreducible k-points) to 16 s (1,540 irreducible k-points) on 4 vCPUs (Intel Xeon), summing to 45 s.", "BoltzTraP2, band interpolation and Boltzmann transport (8 atoms, 4 bands, 4,184 irreducible k-points): 82 s on 32 vCPUs (AMD EPYC).", "Together these used 96 vCPU-minutes."]}}